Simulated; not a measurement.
{"formula": "Sr2Hf3O8", "space_group": "C2/m", "property": "point defect", "of": {"defect": "Hf on Sr's site"}, "method": {"name": "HSE06 supercell at one k-point, with the atoms held where r²SCAN left them after a search in PBEsol, and corrected for its size", "program": "VASP 6.6.1, with our DFT code for the band gap and the permittivities, and pydefect 0.10.1 for the correction"}, "notes": ["Charges from +2 to −4 were calculated, in a supercell of 65 atoms whose images lie 9.9 Å apart. There, at one mean-value k-point, away from Γ, VASP relaxed 30 defect structures with PBEsol, and then, with r²SCAN, the best at each charge that the defect held. A relaxation stops, often at its first step in the second functional, once it is predicted to gain under 4 meV more in the first or 8 meV in the second, and that gain is counted. One that runs out of steps may have up to 50 meV left. The size correction (after Kumagai and Oba) uses a static permittivity of 9.4 to 17.6 by axis.", "VASP then ran HSE06 on six of the defect's structures and on the perfect cell, with the atoms held. Those are the states that were stable in r²SCAN or might become so, with any other spin that lay lowest in PBEsol but that neither of the two could hold, and the hybrid hasn't tested any other charge. The valence-band top is the perfect cell's highest level, moved by r²SCAN's step from its k-point to the true top, and the gap of 6.0 eV is HSE06's by our DFT code. These values leave out spin–orbit coupling, which hardly changes the ground state's gap.", "Each charge's spin was chosen at a k-point that splits degenerate levels, and in PBEsol unless another came close there, so a higher one may be the true one. Only the nearest neighbours are listed, so longer bonds may be left out.", "The remaining notes are on the crystal's structure and ground state.", "The gap in r²SCAN is typically 20 to 30% too narrow, by our tests."], "caution": "Some of these results are doubtful; see the notes after them.", "values": {"host_band_gap_eV": 5.95, "stable_charges": [2, 0, -1, -2], "further_charges_may_be_stable": true, "transition_levels": [{"charges": "+2/0", "above_valence_band_eV": 5.21, "below_conduction_band_eV": 0.74}, {"charges": "0/-1", "above_valence_band_eV": 5.33, "below_conduction_band_eV": 0.62}, {"charges": "-1/-2", "above_valence_band_eV": 5.68, "below_conduction_band_eV": 0.28}]}, "structure": {"cell": {"a": 11.859, "b": 6.515, "c": 5.451, "beta": 110.71}, "sites": [["Sr", "4i", 0.2798, 0, 0.8409], ["Hf", "2a", 0, 0, 0], ["Hf", "4h", 0, 0.2629, 0.5], ["O", "4i", 0.0961, 0, 0.4071], ["O", "4i", 0.3969, 0, 0.5445], ["O", "8j", 0.1027, 0.2169, 0.8912]], "relaxed_in": "r²SCAN", "starting_structure": "a calculated one from the Alexandria database"}, "ground_state": {"method": "r²SCAN", "program": "our DFT code", "energy_above_hull_meV_per_atom": 69, "magnetic_order": "none"}, "notes_on_the_results": {"notes": ["As the Fermi level rises through the gap, the defect's charge goes from +2 to 0, then −1, then −2. (+2/0) lies 5.21 eV above the valence-band top and 0.74 eV below the conduction-band bottom. It takes more than one electron at once, but there the charge +1 lies 0.07 eV higher, so near that a negative U isn't shown. (0/−1) lies 5.33 eV above the valence-band top and 0.62 eV below the conduction-band bottom. (−1/−2) lies 5.68 eV above the valence-band top and 0.28 eV below the conduction-band bottom.", "Counting from the valence-band top, the study from r²SCAN's energies, in the same gap, has (+2/+1) at 4.87 eV; (+1/−1) unsettled at 5.39 eV; (−1/−2) at 5.61 eV; (−2/−3) at 5.87 eV. That study's energy at a charge of +1 isn't plain r²SCAN's, whose self-interaction tends to spread a carrier. The trapped electron's energy is taken from its orbital, as calculated in the same structure without that carrier.", "At a charge of +2, it has 6 O at 2.08 to 2.44 Å, where Sr had 6 O at 2.46 to 2.63 Å. At a charge of 0, it has 5 O at 2.04 to 2.61 Å, where Sr had 6 O at 2.46 to 2.63 Å (of which 1 O is now 3.22 Å away), and lies 0.4 Å off the site. At a charge of −1, with one unpaired electron and 55% of the atoms' spin on one Hf, it has 4 O at 2.04 to 2.35 Å, where Sr had 6 O at 2.46 to 2.63 Å (of which 2 O are now 3.07 to 3.45 Å away), and lies 0.7 Å off the site. At a charge of −2, it has 4 O at 2.04 to 2.37 Å, where Sr had 6 O at 2.46 to 2.63 Å (of which 2 O are now 3.14 to 3.51 Å away), and lies 0.8 Å off the site.", "With self-interaction taken out, the study in r²SCAN traps an electron 1.08 eV from the conduction-band bottom, at a charge of +1. Methods can differ by half an eV or more on such a carrier, even on one structure.", "Where Hf has a partly filled d or f shell, its levels are less sure, since its structures and spins come from semilocal functionals, and a hybrid too can misplace such a shell. That near the conduction-band bottom, and at so high a charge, (−1/−2) may not lie in the gap at all, given the error of the correction for the cell's size.", "In the study in r²SCAN, the last electron at a charge of −2 is bound hardly more deeply, if at all, than one that traps itself in the perfect crystal, which gains 0.34 eV with its self-interaction avoided. So it may belong or pass to the host, and that charge may not be stable. HSE06 often makes so wide a gap too narrow, by a few tenths of an eV or, in the widest, by over 2 eV, so levels may lie further from one edge or both than is given, and one just inside the true gap may be missed."], "on_the_method": {"known_error": "This sort of defect wasn't checked systematically, but donors' levels deeper than 0.1 eV were 0.3 eV from measured ones on average, and anion vacancies' 0.5 eV."}}, "run_times": {"this_property": ["Our DFT code, r²SCAN single point (13 atoms, 48 k-points): 8 s on 4 vCPUs (Intel Xeon 6975P-C).", "Our DFT code, HSE06 single point with band energies (13 atoms, 30 k-points, bands at 5 k-points): 40 s on 16 vCPUs (AMD EPYC).", "Our DFT code, r²SCAN single point with band energies (13 atoms, 135 k-points, bands at 4 k-points): 20 s on 4 vCPUs (Intel Xeon 6975P-C).", "Our DFT code, r²SCAN DFPT Γ-point phonons, permittivity and Born charges with their ground state (13 atoms, 48 k-points, further k-points of its own for the field's response): 5 s on one H100 GPU.", "pydefect, finite-size charge corrections, 45 runs: 1 to 5 s each on 4 vCPUs (AMD EPYC), summing to 1.9 min.", "Its runs, timed or not, include those on the perfect crystal, and the semilocal search for the defect's structures."]}}